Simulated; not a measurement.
{"formula": "NaPdPS4", "space_group": "I4/mcm", "property": "Seebeck coefficient against doping and temperature", "of": {"carriers": "holes"}, "method": {"name": "Boltzmann equation at a constant relaxation time, on r²SCAN's bands with spin–orbit coupling", "program": "The DFT code and BoltzTraP2 26.3.1", "known_error": "In our only tests with gaps over 1 eV in r²SCAN, on three oxides and TiCoSb, whose gaps reach 2.2 eV, it fell short of all 14 measured coefficients, typically by a third."}, "notes": ["BoltzTraP2 interpolated the bands from 196 k-points that symmetry leaves distinct, and misses further points near the edges by about 1 meV.", "Each mass is that of one parabolic band with as many holes and the same conductivity or Seebeck coefficient.", "The values without an axis are for grains of all orientations side by side.", "While one sign of carrier conducts, the coefficient depends on how the relaxation time changes with energy, and not on its length. The second set of values has scattering in proportion to the density of states, which in doped crystals missed measurements by more, nearly always falling short, and sometimes had the wrong sign.", "The highest power factor is sought among the dopings of 10¹⁷ to 10²¹ per cm³ that give the coefficient the carriers' own sign, and leave the Fermi level within 0.5 eV of the gap.", "Doping only moves the Fermi level in the static crystal's bands, which is crude at 10²¹ per cm³. Phonon drag and polarons are left out, and whether the crystal can be so doped or so heated isn't calculated.", "The remaining notes are on the crystal's structure and ground state.", "The gap in r²SCAN is typically 20 to 30% too narrow, by our tests."], "caution": "Some of these results are doubtful; see the notes after them.", "values": {"net_doping_per_cm3": [1e+18, 1e+19, 1e+20, 1e+21], "seebeck_coefficient_microvolt_per_K": {"300 K": [552, 355, 174, 59], "600 K": [655, 457, 265, 109], "900 K": [698, 514, 318, 139]}, "seebeck_coefficient_with_scattering_by_density_of_states_microvolt_per_K": {"300 K": [492, 296, 122, 13], "600 K": [587, 389, 199, 52], "900 K": [628, 446, 251, 82]}, "seebeck_coefficient_by_axis_microvolt_per_K": {"a": {"300 K": [547, 350, 167, 47], "600 K": [640, 443, 250, 89], "900 K": [681, 494, 299, 119]}, "c": {"300 K": [558, 362, 181, 71], "600 K": [670, 473, 281, 124], "900 K": [712, 531, 335, 153]}}, "conductivity_over_relaxation_time_1e18_per_ohm_m_s": {"300 K": [0.017, 0.17, 1.7, 14], "600 K": [0.015, 0.15, 1.5, 13], "900 K": [0.014, 0.14, 1.3, 12]}, "conductivity_over_relaxation_time_by_axis_1e18_per_ohm_m_s": {"a": {"300 K": [0.014, 0.14, 1.4, 9.6], "600 K": [0.012, 0.12, 1.1, 8.6], "900 K": [0.0097, 0.096, 0.94, 7.3]}, "c": {"300 K": [0.023, 0.23, 2.3, 22], "600 K": [0.023, 0.23, 2.2, 22], "900 K": [0.022, 0.21, 2.1, 20]}}, "undoped_seebeck_coefficient_microvolt_per_K": {"900 K": -457}, "undoped_seebeck_coefficient_with_scattering_by_density_of_states_microvolt_per_K": {"900 K": -482}, "undoped_seebeck_coefficient_by_axis_microvolt_per_K": {"a": {"900 K": -387}, "c": {"900 K": -506}}, "undoped_conductivity_over_relaxation_time_1e18_per_ohm_m_s": {"900 K": 0.0027}, "undoped_conductivity_over_relaxation_time_by_axis_1e18_per_ohm_m_s": {"a": {"900 K": 0.0017}, "c": {"900 K": 0.0047}}, "undoped_carriers_of_each_sign_per_cm3": {"900 K": 5.1e+16}, "fermi_level_below_the_valence_band_top_eV": {"300 K": [-0.1, -0.04, 0.03, 0.19], "600 K": [-0.26, -0.14, -0.02, 0.17], "900 K": [-0.45, -0.27, -0.09, 0.14]}, "conductivity_mass_in_electron_masses": {"300 K": [1.6, 1.6, 1.7, 2.0], "600 K": [1.8, 1.8, 1.9, 2.2], "900 K": [2.1, 2.1, 2.1, 2.4]}, "seebeck_mass_in_electron_masses": {"300 K": [1.6, 1.6, 1.6, 2.0], "600 K": [1.7, 1.8, 1.8, 2.0], "900 K": [1.8, 1.8, 1.8, 1.8]}, "highest_power_factor_over_relaxation_time_1e10_W_per_m_K2_s": {"300 K": 5.4, "600 K": 16, "900 K": 23}, "doping_at_that_power_factor_per_cm3": {"300 K": 2e+20, "600 K": 7e+20, "900 K": 7e+20}, "seebeck_coefficient_at_that_power_factor_microvolt_per_K": {"300 K": 120, "600 K": 128, "900 K": 164}, "gap_of_these_bands_eV": 1.35}, "structure": {"cell": {"a": 7.35, "c": 12.362}, "sites": [["Na", "4a", 0, 0, 0.25], ["Pd", "4d", 0, 0.5, 0], ["P", "4b", 0, 0.5, 0.25], ["S", "16l", 0.1497, 0.6497, 0.1415]], "relaxed_in": "r²SCAN", "starting_structure": "a measured one from the Crystallography Open Database"}, "ground_state": {"method": "r²SCAN", "program": "dft", "energy_above_hull_meV_per_atom": 0, "magnetic_order": "none"}, "notes_on_the_results": {"notes": ["The undoped crystal's own electrons and holes change the coefficient by 10 μV/K or more up to 10¹⁸ per cm³ at 900 K, and the second set's often at heavier doping and lower temperature too. Those values hang on the gap, and on giving electrons and holes the same relaxation time. r²SCAN usually makes a gap too narrow. HSE06 gives these bands a gap of 2.25 eV.", "The bands have a gap of 1.35 eV, against a gap of 1.35 eV without spin–orbit coupling.", "Within 0.3 eV of their top, the valence bands have maxima at the zone-boundary point k = (0, 0, 1) (one valley). Here k is in the reciprocal axes of the conventional cell. Valleys with a barrier of under 15 meV between them count as one.", "The undoped values hang on the gap, and the coefficient above all on the assumption that electrons and holes have the same relaxation time. At 900 K they hold only for a perfect crystal, since a real one's defects can outnumber so few carriers. At 300 and 600 K the gap is too wide for the sums to give them."]}, "run_times": {"this_property": ["r²SCAN+SOC single point with band energies, 3 runs (14 atoms, 3×3×3 k-mesh): from 11 s (bands at 18 k-points) to 34 s (bands at 122 k-points) on 16 vCPUs (AMD EPYC), summing to 68 s.", "BoltzTraP2, band interpolation and Boltzmann transport (14 atoms, 10 bands, 196 irreducible k-points): 3 s on 4 vCPUs (AMD EPYC).", "BoltzTraP2, band interpolation and search for valleys (14 atoms, 10 bands, 196 irreducible k-points): 2 s on 4 vCPUs (AMD EPYC).", "Together these used 18 vCPU-minutes."]}}